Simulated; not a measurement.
{"formula": "La2Au4ZnGa3", "space_group": "P-4m2", "property": "plasma frequency and Fermi velocity", "method": {"name": "r²SCAN", "program": "The DFT code and BoltzTraP2 26.3.1", "known_error": "In our tests on 28 metals, its plasma frequencies missed the measured ones by 13% in the median and were mostly too high, most of all in the magnets Fe and FeSn, at 1.7 and 2.6 times the measured."}, "notes": ["BoltzTraP2 interpolated the bands from 1650 irreducible k-points. The sums over the Fermi surface are at 300 K, without spin–orbit coupling. The plasma frequency is Drude's, unscreened. All electrons are taken to have one mean free path λ, which isn't calculated. Correlations that make electrons heavier are left out."], "structure": {"cell": {"a": 4.467, "c": 10.413}, "sites": [["La", "2g", 0, 0.5, 0.2523], ["Au", "1a", 0, 0, 0], ["Au", "1b", 0.5, 0.5, 0], ["Au", "2g", 0, 0.5, 0.6279], ["Zn", "1c", 0.5, 0.5, 0.5], ["Ga", "1d", 0, 0, 0.5], ["Ga", "2g", 0, 0.5, 0.8694]], "relaxed_in": "r²SCAN", "starting_structure": "a calculated one from the Alexandria database"}, "values": {"plasma_frequency_eV": 4.26, "rms_fermi_velocity_1e5_m_per_s": 5.18, "resistivity_times_mean_free_path_1e-16_ohm_m2": 15.1, "lowest_plasma_frequency_eV": 2.93, "highest_plasma_frequency_eV": 4.79, "resistivity_times_mean_free_path_along_best_axis_1e-16_ohm_m2": 11.9, "resistivity_times_mean_free_path_along_worst_axis_1e-16_ohm_m2": 33.1}, "ground_state": {"method": "r²SCAN", "program": "dft", "energy_above_hull_meV_per_atom": 0, "magnetic_order": "none"}, "notes_on_the_results": {"notes": ["The plasma frequency is 4.79 eV in the ab plane and 2.93 along c, with a root mean square of 4.26. On their own k-mesh, these sums have 0.54 states per eV and atom at the Fermi level.", "The resistivity times λ is 11.9 × 10⁻¹⁶ Ω m² in the ab plane and 33.1 along c, with a harmonic mean of 15.1."]}, "run_times": {"this_property": ["r²SCAN single point with band energies (10 atoms, 256 k-points, bands at 50 k-points): 34 s on 4 vCPUs (AMD EPYC).", "r²SCAN single point with band energies, 9 runs (10 atoms, 256 k-points): from 16 s (bands at 105 k-points) to 44 s (bands at 320 k-points) on 16 vCPUs (AMD EPYC), summing to 5.1 min.", "BoltzTraP2, band interpolation and Boltzmann transport, 5 runs (10 atoms, 7 bands): from 5 s (50 irreducible k-points) to 20 s (1,650 irreducible k-points) on 4 vCPUs (AMD EPYC), summing to 43 s.", "Together these used 87 vCPU-minutes."]}}